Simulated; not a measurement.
{"formula": "C4H10Cl2N6O4Zn", "space_group": "P2_1/c", "property": "Bader charges", "method": {"name": "r²SCAN+rVV10, with Bader's analysis of the density", "program": "our DFT code", "known_error": "In our tests on over 100 crystals, our DFT code's and VASP's mean charges of an element differed by 0.01 e in the median, and by about 0.3 e at most, in perchlorates, where our DFT code's match a calculation with all the electrons."}, "notes": ["A Bader charge is not an oxidation state: in a salt it's usually smaller, and in an alloy it also counts how the atoms share the space.", "Our own script averages the atoms' charges, and gives any maximum of the density on a bond between two like atoms of a non-metal or metalloid to those atoms.", "The remaining notes are on the crystal's structure and ground state.", "In a crystal of molecules, the gap in r²SCAN+rVV10 was typically 35 to 45% narrower than by G₀W₀ in our tests."], "structure": {"cell": {"a": 8.063, "b": 7.267, "c": 11.399, "beta": 126.57}, "sites": [["Zn", "2a", 0, 0, 0], ["C", "4e", 0.1585, 0.1624, 0.4498], ["C", "4e", 0.2334, 0.0482, 0.874], ["O", "4e", 0.0798, 0.2333, 0.5063], ["O", "4e", 0.1474, 0.5611, 0.4066], ["N", "4e", 0.1726, 0.5186, 0.9438], ["N", "4e", 0.2384, 0.2368, 0.8916], ["N", "4e", 0.3276, 0.5104, 0.3169], ["H", "4e", 0.102, 0.6002, 0.9743], ["H", "4e", 0.2295, 0.5746, 0.893], ["H", "4e", 0.2914, 0.1859, 0.3451], ["H", "4e", 0.3269, 0.6473, 0.2978], ["H", "4e", 0.4072, 0.0727, 0.7953], ["Cl", "4e", 0.3337, 0.556, 0.7445]], "relaxed_in": "r²SCAN+rVV10", "starting_structure": "a measured one from the Crystallography Open Database"}, "values": {"mean_charges_e": {"Zn": 1.41, "C": 2.04, "O": -1.27, "N": -1.32, "H": 0.49, "Cl": -0.73}, "mean_basin_volumes_Å3": {"Zn": 9.0, "C": 3.8, "O": 15.0, "N": 15.1, "H": 2.9, "Cl": 31.7}}, "ground_state": {"method": "r²SCAN+rVV10", "program": "our DFT code", "energy_above_hull_meV_per_atom": 22, "magnetic_order": "none"}, "run_times": {"this_property": ["Our DFT code, r²SCAN+rVV10 single point with Bader charges (54 atoms, 80 k-points): 23 s on 16 vCPUs (AMD EPYC)."]}}